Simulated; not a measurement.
{"formula": "V3Mo(PO4)6", "space_group": "P1", "property": "refractive index and optical absorption", "method": {"name": "r²SCAN+U by independent particles, moved to HSE06's gap, without excitons, local fields, phonons or spin–orbit coupling", "program": "dft", "known_error": "We have no test on magnets, and in our tests on 54 other crystals with direct gaps over 1.2 eV, it missed the refractive index measured below the gap by 3% on average."}, "notes": ["In a magnet one shift for all transitions is crude, and those within an ion's own shell, which colour many such crystals, are missing.", "The onsets share the error of HSE06's gap. In our tests on 44 magnetic insulators of 3d metals, HSE06 missed the measured gap, mostly an edge of absorption, by 0.7 eV on average, and was usually too wide.", "Coordinates of k are in the reciprocal axes of the conventional cell.", "The remaining notes are on the crystal's structure and ground state.", "The gap in r²SCAN+U may be too narrow, but a U on Mo or W can also open a gap in a crystal that is really a metal.", "r²SCAN+U can choose the wrong magnetic order, or give one to a crystal that really has none.", "A U can give moments to a compound with one d electron that really has none, as it does the metal SrVO₃, and VO₂, whose ions really pair.", "With a U, an order of the d orbitals can distort a crystal far more than it really does."], "caution": "Some of these results are doubtful; see the notes after them.", "values": {"refractive_index_at_long_wavelengths": 2.39, "electronic_permittivity": 5.72, "refractive_index_at_589_nm": 2.59, "refractive_index_at_589_nm_by_polarisation": {"at 43° from c": 2.49, "at 20° from b": 2.6, "at 14° from a": 2.69}, "birefringence_at_long_wavelengths": 0.098, "birefringence_at_589_nm": 0.196, "abbe_number": null, "onset_of_direct_absorption_at_1_per_μm_eV": 0.8, "onset_above_band_gap_eV": 0.07, "onset_of_direct_absorption_at_10_per_μm_eV": 2.33, "direct_absorption_at_589_nm_per_μm": 1.4, "efficiency_of_an_ideal_solar_cell_0.5_μm_thick_by_direct_absorption_percent": 18.8}, "structure": {"cell": {"a": 8.342, "b": 8.363, "c": 8.672, "alpha": 90.19, "beta": 118.56, "gamma": 119.85}, "sites": [["V", "1a", 0, 0, 0], ["V", "1a", 0.006, 0.5035, 0.5094], ["V", "1a", 0.5623, 0.7744, 0.3469], ["Mo", "1a", 0.5726, 0.2789, 0.8537], ["P", "1a", 0.0565, 0.881, 0.6749], ["P", "1a", 0.0698, 0.6706, 0.1798], ["P", "1a", 0.5015, 0.3881, 0.1816], ["P", "1a", 0.5022, 0.6181, 0.678], ["P", "1a", 0.7803, 0.1027, 0.1784], ["P", "1a", 0.8012, 0.1719, 0.6821], ["O", "1a", 0.0195, 0.8215, 0.1393], ["O", "1a", 0.0375, 0.8873, 0.8419], ["O", "1a", 0.0857, 0.6389, 0.3606], ["O", "1a", 0.1029, 0.7251, 0.6626], ["O", "1a", 0.2353, 0.0732, 0.6882], ["O", "1a", 0.2782, 0.5453, 0.6534], ["O", "1a", 0.2997, 0.7477, 0.2128], ["O", "1a", 0.3168, 0.1913, 0.1592], ["O", "1a", 0.4565, 0.5435, 0.1999], ["O", "1a", 0.4736, 0.6408, 0.4931], ["O", "1a", 0.5257, 0.392, 0.0184], ["O", "1a", 0.5477, 0.4622, 0.7144], ["O", "1a", 0.6019, 0.1089, 0.011], ["O", "1a", 0.6199, 0.156, 0.7001], ["O", "1a", 0.6572, 0.9071, 0.2074], ["O", "1a", 0.6779, 0.8093, 0.8329], ["O", "1a", 0.684, 0.0086, 0.509], ["O", "1a", 0.7201, 0.4469, 0.3594], ["O", "1a", 0.8356, 0.8089, 0.4953], ["O", "1a", 0.908, 0.2696, 0.3509], ["O", "1a", 0.9078, 0.4789, 0.0248], ["O", "1a", 0.9197, 0.3662, 0.6498], ["O", "1a", 0.945, 0.1049, 0.1426], ["O", "1a", 0.9777, 0.1701, 0.8529]], "relaxed_in": "r²SCAN+U (U = 1 eV on V and 2.7 eV on Mo)", "starting_structure": "a guess, made by putting other elements into a known structure and scaling its cell"}, "ground_state": {"method": "r²SCAN+U", "program": "dft", "energy_above_hull_meV_per_atom": 29, "magnetic_order": "ferromagnetic"}, "notes_on_the_results": {"notes": ["Every transition is moved up by 0.21 eV, which makes the least direct gap 0.76 eV, as in HSE06. The band gap in HSE06 is 0.73 eV, and without phonons nothing is absorbed between the two.", "The transition across r²SCAN+U's least direct gap, at the zone-boundary point k = (0.5, 0, 0), is weak: its Kane energy 2|p|²/m is 0.03 eV, as a mean over polarisations. No transition at that point up to 3.0 eV higher has a mean Kane energy of 1 eV.", "The polarisations' onsets lie close together: their spread, from where one reaches 1 per μm to where all do, is 0.07 eV.", "Up to 8 eV, the mean ε₂, smoothed by 0.1 eV, has peaks of 3.4 at 1.0 eV, 5.7 at 2.8 eV and 2.2 at 6.5 eV.", "Light of 589 nm lies above the direct gap, so the index there is the real part of a complex one, which we haven't tested and which can change fast with the wavelength. The mean index rises by 0.5267 from 656 to 486 nm, for an Abbe number of 3.0, which doesn't count, since the crystal absorbs at or near those wavelengths.", "Sunlight (AM1.5G) offers 59.0 mA/cm² above the band gap of 0.73 eV, of which a film 500 nm thick on a mirror, with no reflection at its front, absorbs 45.7. With only the radiative loss of a perfect absorber with that gap, a film's efficiency would be 18.8%.", "Where absorption is strong near so narrow a direct gap, a small error in that gap changes the index greatly, even at long wavelengths. So the index, the permittivity and any birefringence may be far off.", "HSE06 can hold up moments and open a false gap in a compound of a 4d or 5d metal that is really a metal, as many ruthenates and molybdates are.", "The remaining notes are on the crystal's structure and ground state.", "The crystal's relaxation began in space group R3 with 34 atoms in the primitive cell, and didn't keep that symmetry.", "Started from a learned potential's guess instead, DFT relaxes the crystal into another form, with space group P1 and 13.03 Å³ per atom, which is 12 meV per atom lower, and which the energy above the hull doesn't count."]}, "run_times": {"this_property": ["HSE06 single point with band energies, 2 runs (34 atoms, 3×3×3 k-mesh, bands at 8 k-points, spin-polarised): 1.8 to 1.9 min each on 32 vCPUs (AMD EPYC).", "PBEsol+U single point, 2 runs (34 atoms, 8 k-points, spin-polarised): 22 to 28 s each on 4 vCPUs (AMD EPYC).", "PBEsol+U search for the lowest filling of the orbitals (34 atoms, 8 k-points, spin-polarised, light settings): 6.7 min on 4 vCPUs (AMD EPYC).", "r²SCAN+U single point with independent-particle optics (34 atoms, 192 k-points, 232 bands, k·p interpolation between the k-points, spin-polarised): 8.5 min on 16 vCPUs (AMD EPYC).", "r²SCAN+U single point with independent-particle optics (34 atoms, 192 k-points, 1 k-point for the optics, 63 empty bands, spin-polarised): 9.2 min on 16 vCPUs (AMD EPYC).", "Together these used 7.2 vCPU-hours."]}}